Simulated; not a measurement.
{"formula": "GeAs2Te4", "space_group": "R-3m", "property": "band gap", "method": {"name": "HSE06, without phonons or spin–orbit coupling, but for the values that name the coupling", "program": "dft"}, "notes": ["HSE06's band edges were sought on its k-mesh, at points where the ground state's bands lie at or near their edges, and where its own levels pointed to a narrower gap. So a place that symmetry doesn't fix is usually taken from those bands, and is only rough.", "The change that spin–orbit coupling makes to the gap is from HSE06 made self-consistent with it.", "The gap with the coupling is the one to compare with measurement.", "In our tests on 16 gaps under 4 eV, HSE06 with the coupling was 0.2 eV narrower than measured on average, and it can be 1 eV narrower in an ionic crystal.", "Coordinates of k are in the reciprocal axes of the conventional cell.", "The remaining notes are on the crystal's structure and ground state.", "The ground state's two gaps alone don't show whether spin–orbit coupling has inverted the bands."], "structure": {"cell": {"a": 4.094, "c": 39.771}, "sites": [["Ge", "3a", 0, 0, 0], ["As", "6c", 0, 0, 0.4237], ["Te", "6c", 0, 0, 0.1295], ["Te", "6c", 0, 0, 0.2896]], "relaxed_in": "r²SCAN+rVV10", "starting_structure": "a calculated one from the Materials Project"}, "values": {"band_gap_eV": 0.45, "gap_type": "indirect", "valence_top_at": "near k = (0.16, 0, 0.8)", "conduction_bottom_at": "near k = (0, 0.06, 0.33)", "least_direct_gap_eV": 0.67, "least_direct_gap_at": "near k = (0.15, 0, 0.78)", "band_gap_with_spin_orbit_eV": 0.26, "least_direct_gap_with_spin_orbit_eV": 0.42}, "ground_state": {"method": "r²SCAN+rVV10", "program": "dft", "energy_above_hull_meV_per_atom": 22, "band_gap_eV": 0.25, "band_gap_with_spin_orbit_eV": 0.1, "magnetic_order": "none"}, "notes_on_the_results": {"notes": ["At their nearest, the two edges' k-points lie 0.24 Å⁻¹ apart."], "on_the_method": {"known_error": "In our tests on 27 semiconductors to which it gave under 1 eV, HSE06 missed the measured gap by 0.2 eV on average."}}, "run_times": {"this_property": ["HSE06 single point with band energies, 3 runs (7 atoms, 100 k-points): from 1.9 min (bands at 9 k-points) to 3.7 min (bands at 12 k-points) on 16 vCPUs, summing to 8.2 min.", "HSE06+SOC single point with band energies, 2 runs (7 atoms, 100 k-points): 5.6 min (bands at 3 k-points) and 5.9 min (bands at 4 k-points) on 32 vCPUs (Intel Xeon).", "Together these used 8.4 vCPU-hours."]}}